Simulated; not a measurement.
{"formula": "Sc4Ru2RhIn", "space_group": "R-3m", "property": "orbital make-up of the electronic states", "method": {"name": "r²SCAN, with Löwdin's projections of the states", "program": "our DFT code", "known_error": "In our tests on 61 crystals, our DFT code and VASP agreed within 0.05 eV on a centre and 1 point on a share nine times in ten, but another choice of orbitals often changes a share by 10 to 60% of itself, and typically moves a centre by 0.1 eV, or by 0.3 for an early metal's d and 0.7 for a metal's p."}, "notes": ["Our DFT code projects the states on free atoms' orbitals, made orthogonal by Löwdin's method, and our own script averages over energy, so counts and shares are approximate.", "A shell's centre is the mean energy of the middle 80% of its filled states, over all its element's atoms, and its marks are the means around their 10% and 90% points. Its count includes its share of the bonds, so a formally empty shell has one too.", "Energies are from the Fermi level, and states are counted down to −12 eV, or −17 for Sc 3d, In 5s and In 5p. A shell may have gaps between its marks, so its centre is a mean and needn't be a level. Weight in a distant band can pull a mark far out, and the centre too.", "Densities of states are of both spins, and are converged to about 5%, except beside narrow peaks and in dips. Those at the Fermi level are averaged over about 0.1 eV, so beside a steep edge they take in its tail.", "The rest of the states lies in shells that aren't named, such as most elements' outer s, or in no orbital, as between the atoms. Most metals' empty p shells aren't projected on, so their neighbours' counts and shares take in part of that weight.", "The d shell of Sc is wide enough to take in part of the neighbours' states, so its weight in the filled states and at the Fermi level can be too high.", "These states are calculated without spin–orbit coupling, which would split In 5p."], "structure": {"cell": {"a": 4.623, "c": 22.9}, "sites": [["Sc", "6c", 0, 0, 0.1175], ["Sc", "6c", 0, 0, 0.3703], ["Ru", "6c", 0, 0, 0.2492], ["Rh", "3a", 0, 0, 0], ["In", "3b", 0, 0, 0.5]], "relaxed_in": "r²SCAN", "starting_structure": "a calculated one from the Alexandria database"}, "values": {"filled_shells": {"Sc 3d": {"electrons_per_atom": 1.8, "centre_eV": -2.09, "lower_mark_eV": -3.9, "upper_mark_eV": -0.4}, "Ru 4d": {"electrons_per_atom": 7.5, "centre_eV": -1.98, "lower_mark_eV": -3.3, "upper_mark_eV": -1.2}, "Rh 4d": {"electrons_per_atom": 8.4, "centre_eV": -2.83, "lower_mark_eV": -3.6, "upper_mark_eV": -1.5}, "In 5s": {"electrons_per_atom": 1.2, "centre_eV": -6.38, "lower_mark_eV": -7.4, "upper_mark_eV": -3.2}, "In 5p": {"electrons_per_atom": 2.6, "centre_eV": -2.48, "lower_mark_eV": -4.2, "upper_mark_eV": -0.6}}, "states_at_the_fermi_level_per_eV_per_atom": 0.61, "mean_states_per_eV_per_atom_in_ranges_from_the_fermi_level": {"−1.5 to 0 eV": 0.65, "−0.3 to 0 eV": 0.56, "0 to 0.3 eV": 0.43, "0 to 1.5 eV": 0.59}, "shares_at_the_fermi_level_percent": {"Sc 3d": 42, "Ru 4d": 18, "In 5p": 11, "Rh 4d": 6, "In 5s": 1, "the rest": 22}, "states_at_the_fermi_level_per_eV_per_atom_of_its_element": {"Sc 3d": 0.5, "Ru 4d": 0.44, "Rh 4d": 0.29, "In 5s": 0.065, "In 5p": 0.55}}, "ground_state": {"method": "r²SCAN", "program": "our DFT code", "energy_above_hull_meV_per_atom": 64, "magnetic_order": "none"}, "notes_on_the_results": {"notes": ["Within 1.5 eV of the Fermi level the density of states, per eV and atom and averaged over about 0.1 eV, is highest (1.84) at the lower end of that range. Within 1.5 eV of the Fermi level it is lowest (0.28) at +0.35 eV."]}, "run_times": {"this_property": ["Our DFT code, r²SCAN single point with density of states (8 atoms, 9×9×9 k-mesh, 17×17×17 k-mesh for the density of states): 26 s on 16 vCPUs (AMD EPYC)."]}}